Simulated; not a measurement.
{"reaction": "BH2(NEtMe) → BH2 + NEtMe", "what": "Loss of NEtMe from (ethylmethylamino)borane as a radical, in the gas", "ligands": {"NEtMe": "ethylmethylamido"}, "about": "Each species is calculated as one uncharged molecule in vacuum, in its lowest form found, whatever its form in a real solid, liquid or vapour. Molecules are chosen to fill series, and some have never been made.", "series": ["Loss of NEtMe from MH2(NEtMe) as a radical, in the gas", "Loss of X from BH2X as a radical, in the gas", "Loss of NEtMe from B(NEtMe)Z2 as a radical, in the gas"], "method": {"program": "The DFT code, in Gaussian basis sets, with all electrons and scalar relativity (X2C).", "structures": "Shapes, conformers and spins were searched with the learned potential OrbMol-v2. The lowest few of each spin were then relaxed in PBE0-D3(BJ), which also gave the harmonic vibrations. That used x2c-TZVPPall on C and H, and the energies' basis on other atoms.", "energies": "Single points on those structures, each with a search for lower electronic states, in x2c-TZVPPall (quadruple zeta from K on) with added diffuse functions, and with no counterpoise correction. Open shells are unrestricted, and so is a singlet where that lowers it. Each species has the spin that is lowest in ωB97M-V, which is the main method. ωB97M(2) is a double hybrid.", "CCSD(T)": "On restricted Hartree–Fock orbitals, in x2c-TZVPPall, plus MP2's change on going to x2c-QZVPPall with added diffuse functions. Hf to Hg instead have cc-pwCVTZ-PP and cc-pwCVQZ-PP, with core potentials. The valence is correlated, with any shells just under it, and the rest is frozen. It isn't extrapolated to a complete basis.", "thermal_terms": "An ideal gas at 1 bar, of rigid rotors with PBE0-D3(BJ)'s unscaled harmonic vibrations. The entropy of modes under about 100 cm⁻¹ is damped by Grimme's formula. Only one conformer counts, so entropies and free energies of floppy molecules are rough. All the methods share these terms, and the spin–orbit shift.", "charges_and_bond_orders": "Intrinsic charges and spin populations come from the DFT code's own form of intrinsic atomic orbitals, and bond orders are Wiberg–Mayer indices in similar orbitals.", "spin_orbit_coupling": "Only degenerate radicals' first-order lowering is counted, from their PBE0 orbitals, or for a free atom from the DFT code's built-in PBE atom."}, "check_against_measurements": "This reaction counts as unchecked, as the check had too few cases like it. On 36 measured main-group bond enthalpies (nearly all to H, halogens or alkyls, and none of them to Ga or In), ωB97M-V is off by a mean of 10 kJ/mol (3.1%), and passes the marks that were set beforehand.", "check_of_the_search": "Of 139 random reactions that were searched again, with 2.5 times the effort and other random starts, 0 of 263 species and 2 of 32 saddles came out over 4 kJ/mol lower. The largest fall in a barrier was 41 kJ/mol (13%). The reaction enthalpies moved by a mean of 0.1 kJ/mol (0.04%). That leaves out 1 whose repeat hadn't ended.", "products_less_reactants": {"enthalpy_at_298_K_kJ_per_mol": {"ωB97M-V": 555.4, "PBE0-D3(BJ)": 538.0, "r²SCAN-D4": 519.1, "ωB97M(2)": 557.7, "CCSD(T)": 550.7}, "agreement": "The 5 values agree on its sign. They span 39 kJ/mol, or 7% of ωB97M-V's.", "its_parts_kJ_per_mol": {"ωB97M-V electronic energy": 582.2, "spin–orbit shift": 0.0, "PBE0-D3(BJ) zero-point energy": -34.9, "heating to 298 K": 8.1}, "PBE0-D3(BJ)_entropy_at_298_K_J_per_mol_K": 177, "ωB97M-V_Gibbs_energy_at_1_bar_kJ_per_mol": {"298 K": 503, "500 K": 467, "700 K": 431}, "D3(BJ)_dispersion's_part_of_PBE0's_value_kJ_per_mol": 7.5}, "the_broken_bond_in_PBE0-D3(BJ)": {"ligand": "NEtMe", "distances_Å": {"B–N": 1.384}, "bond_order": 1.46, "relaxed_force_constant_N_per_m": 691, "ligand's_intrinsic_charge_e": 0.04, "ligand's_Bader_charge_e": -0.69, "electronic_energy_to_part_the_unrelaxed_fragments_kJ_per_mol": 575, "their_relaxation_afterwards_kJ_per_mol": {"the rest": -2, "the ligand": -9}}, "ceilings_on_the_rate": {"method": "A rough ceiling, as no path was searched: the equilibrium constant, times the rate at which the two products would rejoin if every collision of hard spheres 5 Å across did so, and at most kT/h. A barrier to rejoining, a change of spin or the need to line up makes the real rate lower, perhaps by powers of ten. It's the forward rate alone, in the high-pressure limit, so a small molecule at a reactor's pressure can be far slower, and a surface far faster. The rates aren't checked against measurements, and an error of 10 kJ/mol changes one 8-fold at 300 °C. The methods share their entropies, whose error can be tenfold too, and isn't in the spread.", "200 °C": {"log10_of_the_rate_per_s": {"ωB97M-V": -42.0, "PBE0-D3(BJ)": -40.1, "r²SCAN-D4": -38.0, "ωB97M(2)": -42.2, "CCSD(T)": -41.5}, "spread_across_methods_in_powers_of_ten": 4.3, "in_ωB97M-V": {"set_by": "the products' parting", "ΔH_kJ_per_mol": 557, "log10_of_the_prefactor_of_exp(−ΔH/RT)_per_s": 19.5}}, "300 °C": {"log10_of_the_rate_per_s": {"ωB97M-V": -31.3, "PBE0-D3(BJ)": -29.7, "r²SCAN-D4": -28.0, "ωB97M(2)": -31.5, "CCSD(T)": -30.9}, "spread_across_methods_in_powers_of_ten": 3.5, "in_ωB97M-V": {"set_by": "the products' parting", "ΔH_kJ_per_mol": 557, "log10_of_the_prefactor_of_exp(−ΔH/RT)_per_s": 19.5}}, "400 °C": {"log10_of_the_rate_per_s": {"ωB97M-V": -23.8, "PBE0-D3(BJ)": -22.5, "r²SCAN-D4": -21.0, "ωB97M(2)": -24.0, "CCSD(T)": -23.4}, "spread_across_methods_in_powers_of_ten": 3.0, "in_ωB97M-V": {"set_by": "the products' parting", "ΔH_kJ_per_mol": 557, "log10_of_the_prefactor_of_exp(−ΔH/RT)_per_s": 19.4}}}, "species": [{"species": "BH2(NEtMe)", "name": "(ethylmethylamino)borane", "formula": "C3H10BN", "spin": "singlet", "starts_relaxed": {"by the learned potential": 32, "by DFT, until clearly higher": 2}, "in_PBE0-D3(BJ)": {"bonds_to_the_centre": [{"ligand": "H", "count": 2, "distances_Å": {"B–H": 1.197}, "bond_order": 0.98, "relaxed_force_constant_N_per_m": 368, "ligand's_intrinsic_charge_e": 0.0}, {"ligand": "NEtMe", "count": 1, "distances_Å": {"B–N": 1.384}, "bond_order": 1.46, "relaxed_force_constant_N_per_m": 691, "ligand's_intrinsic_charge_e": 0.04}], "angles_degrees": {"H–B–H": [122], "H–B–N": [119]}, "centre's_charge_e": {"intrinsic": -0.04, "Bader": 1.97}, "dipole_moment_D": 2.03, "highest_filled_level_eV": -7.39, "orbital_gap_eV": 7.19, "zero_point_energy_kJ_per_mol": 350.4, "entropy_at_298_K_J_per_mol_K": 331, "strongest_harmonic_infrared_bands_[cm⁻¹,km/mol]": [[1545, 77], [2564, 121], [2645, 147], [3025, 90], [3134, 59]], "atoms_Å": "B 0.000 0.000 0.000; H -0.556 -0.064 -1.058; H 1.006 0.632 0.151; C 0.693 -1.977 2.814; C 0.077 -0.651 2.403; N -0.535 -0.673 1.085; C -1.752 -1.452 1.004; H 1.459 -2.281 2.098; H 1.160 -1.886 3.796; H -0.050 -2.774 2.877; H -0.680 -0.353 3.138; H 0.843 0.123 2.395; H -1.570 -2.510 1.213; H -2.489 -1.091 1.729; H -2.172 -1.367 0.005"}}, {"species": "BH2", "name": "boron dihydride", "formula": "H2B", "spin": "doublet", "⟨S²⟩_in_ωB97M-V": 0.751, "starts_relaxed": {"by the learned potential": 8, "by DFT, until clearly higher": 3}, "in_PBE0-D3(BJ)": {"bonds_to_the_centre": [{"ligand": "H", "count": 2, "distances_Å": {"B–H": 1.191}, "bond_order": 1.0, "relaxed_force_constant_N_per_m": 385, "ligand's_intrinsic_charge_e": 0.03}], "angles_degrees": {"H–B–H": [129]}, "centre's_charge_e": {"intrinsic": -0.07, "Bader": 1.27}, "centre's_intrinsic_spin_population": 1.02, "dipole_moment_D": 0.5, "highest_filled_level_eV": -6.16, "orbital_gap_eV": 3.82, "zero_point_energy_kJ_per_mol": 37.8, "entropy_at_298_K_J_per_mol_K": 194, "strongest_harmonic_infrared_bands_[cm⁻¹,km/mol]": [[978, 8], [2583, 14], [2755, 93]], "atoms_Å": "B 0.000 0.000 0.000; H -1.164 -0.142 0.206; H 0.718 -0.601 -0.736"}}, {"species": "NEtMe", "name": "ethylmethylaminyl radical", "formula": "C3H8N", "smiles": "CC[N]C", "spin": "doublet", "⟨S²⟩_in_ωB97M-V": 0.754}], "run_times": ["search over shapes, conformers and spins, with the learned potential OrbMol-v2, 3 runs (3 to 15 atoms): 11 to 38 s each on 4 vCPUs (AMD EPYC, Intel Xeon).", "PBE0-D3(BJ) relaxations and vibrations, in the DFT code, 3 runs (3 to 15 atoms): 30 to 79 s each on 4 vCPUs (AMD EPYC).", "single points in four functionals, with PBE0's charges and bond orders, in the DFT code, 3 runs (3 to 15 atoms): 19 to 81 s each on 4 vCPUs (AMD EPYC).", "CCSD(T) in a triple-zeta basis, and MP2 in a quadruple-zeta one, in the DFT code (15 atoms): 53 s on 16 vCPUs (AMD EPYC).", "CCSD(T) in a triple-zeta basis, and MP2 in a quadruple-zeta one, in the DFT code (3 atoms): 8 s on 4 vCPUs (AMD EPYC).", "CCSD(T) in a triple-zeta basis, and MP2 in a quadruple-zeta one, in the DFT code (12 atoms): 94 s on 8 vCPUs (AMD EPYC).", "PBE0-D3(BJ) single points of the two unrelaxed fragments, in the DFT code (12 atoms): 8 s on 4 vCPUs (AMD EPYC)."]}